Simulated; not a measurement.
{"material": "amorphous Hf₆₃Ti₂₇Ta₁₀ oxide", "nominal_atomic_percent": {"Hf": 20.66, "O": 67.21, "Ta": 3.28, "Ti": 8.85}, "how_its_cells_were_made": "The learned potential PET-MAD-S 1.6 cooled 6 melts of about 100 atoms (starting temperature 3900 to 4400 K) at 85 to 97 K/ps, with its pressure corrected to DFT's, to 45% of their starting temperature, and then to 300 K in a few ps. VASP, in r²SCAN+rVV10 without spin, then relaxed each glass's atoms and volume at 0 K. Springs kept the hot anions from pairing. So fast a quench leaves more disorder than a real glass has, and the composition may really crystallise or unmix.", "cell": "Number 6 of 6. One cell's values scatter about the glass's.", "atoms_in_the_cell": {"Hf": 20, "O": 66, "Ta": 4, "Ti": 8}, "structure": {"method": "A learned potential's quench, last relaxed in r²SCAN+rVV10 by our DFT code.", "cubic_cell_side_angstrom": 10.608, "positions_angstrom": {"Hf": [[7.45, 6.4, 10.16], [3.75, 7.74, 10.6], [8.68, 1.14, 2.82], [5.16, 6.95, 7.86], [4.8, 7.29, 4.68], [1.9, 10.14, 9.14], [9.94, 0.31, 6.48], [2.58, 4.84, 7.94], [5.28, 0.27, 8.61], [7.84, 8.36, 7.17], [5.2, 3.19, 6.8], [3.75, 0.05, 1.28], [7.1, 2.62, 10.17], [5.94, 2.79, 2.97], [10.28, 6.93, 2.16], [2.11, 8.24, 6.62], [0.58, 10.37, 1.3], [8.33, 3.19, 5.3], [0.13, 3.69, 2.21], [4.91, 0.5, 4.74]], "O": [[8.55, 8.03, 9.23], [9.08, 5.33, 2.41], [8.8, 10.1, 8.05], [10.27, 3.98, 0.37], [5.86, 2.35, 8.59], [8.51, 7.71, 3.25], [0.15, 1.62, 2.1], [7.43, 10.13, 3.01], [5.02, 2.67, 4.83], [8.62, 1.65, 6.42], [6.94, 4.31, 3.82], [9.51, 2.97, 3.67], [3.32, 6.27, 1.24], [6.09, 9.05, 7.96], [10.09, 0.23, 4.13], [4.55, 5.16, 7.11], [6.95, 4.55, 10.56], [6.99, 0.32, 9.9], [6.47, 7.2, 5.88], [1.17, 5.51, 2.65], [4.52, 1.65, 0.22], [4.76, 3.96, 1.87], [2.01, 0.89, 0.15], [9.68, 3.98, 7.15], [0.1, 8.87, 2.54], [8.86, 2.52, 9.37], [1.85, 3.13, 3.5], [10.55, 9.96, 9.99], [8.77, 5.37, 5.21], [7.26, 1.7, 4.22], [0.6, 9.25, 5.73], [7.37, 2.22, 1.59], [0.81, 1.7, 5.68], [3.56, 5.51, 3.98], [7.02, 4.07, 6.64], [2.15, 3.51, 1.05], [7.09, 6.36, 8.14], [3.78, 4.15, 9.45], [1.43, 3.18, 8.93], [2.84, 9.98, 7.25], [0.88, 5.57, 8.81], [9.06, 0.01, 1.11], [4.85, 0.99, 2.76], [6.16, 6.83, 3.13], [2.96, 0.79, 5.01], [0.13, 7.08, 4.31], [2.63, 7.8, 4.5], [0.8, 0.7, 7.88], [9.47, 7.02, 7.15], [8.62, 9.32, 5.58], [3.05, 3.1, 6.8], [3.26, 1.3, 8.6], [1.07, 8.3, 8.38], [5.23, 9.15, 4.12], [7.57, 8.31, 0.78], [4.1, 7.89, 6.45], [3.28, 6.91, 8.77], [5.21, 0.9, 6.67], [10.28, 7.09, 0.22], [2.22, 0.18, 2.64], [1.86, 6.06, 6.32], [4.01, 9.73, 9.76], [5.56, 7.08, 9.97], [4.93, 8.94, 1.47], [2.18, 9.01, 0.57], [9.05, 5.42, 9.12]], "Ta": [[3.15, 4.73, 2.24], [6.64, 8.61, 2.42], [2.96, 2.63, 10.09], [8.58, 9.82, 10.0]], "Ti": [[1.4, 1.42, 3.9], [1.77, 6.25, 4.51], [8.52, 5.34, 7.17], [10.19, 3.8, 9.17], [2.33, 1.33, 6.79], [9.98, 8.87, 4.36], [7.87, 5.88, 3.75], [10.41, 6.99, 8.96]]}}, "density": {"method": "The volume that VASP's r²SCAN+rVV10 gave after the learned potential's quench.", "known_error": "It was 4% from the measured density (root mean square) in 45 oxide glasses and dense films.", "g_per_cm3": 7.97}, "thermal_conductivity": {"method": "Calculated by the harmonic theory of Allen and Feldman, in r²SCAN+rVV10 without spin, by our plane-wave PAW DFT code. That relaxed the cell's atoms again at its volume, to 0.003 eV/Å, and found its force constants by perturbation theory, at 500 eV and Γ. They were interpolated to 4×4×4 wavevectors, with the long-ranged forces of the Born charges. A mode's diffusivity sums its couplings to the others by the heat flux, and we gave that sum's delta function a Gaussian's standard deviation of 1.2 meV, which is four spacings of the lower half of the modes. The modes have Bose–Einstein statistics, and the structure is frozen at every temperature. Anharmonicity, the long free paths of sound waves, any electrons' heat and a film's interfaces are left out.", "known_error": "It usually reads low, and it failed its check on films. For about 55 bulk oxide glasses at room temperature, it gave a median 0.8 of the measured value, and 0.65 to 1.1 for eight in ten. About a quarter of those were measured as diffusivities, which we multiplied by our own heat capacities. For 19 oxide and nitride films the median was 0.8 too, but that range was 0.5 to 1.6, and it predicted the changes between one laboratory's films no better than assuming none. In–Zn and In–Ga–Zn oxides read 0.45 to 0.75, and no oxide of Hf or Zr could be checked. Other temperatures are nearly unchecked, and the cold values can be much lower still, as Si₃N₄'s was at 100 K.", "at_300_k_w_per_m_k": 0.839, "along_x_y_and_z_at_300_k_w_per_m_k": [0.722, 0.874, 0.922], "by_temperature_w_per_m_k": {"100 K": 0.387, "150 K": 0.551, "200 K": 0.677, "250 K": 0.771, "300 K": 0.839, "400 K": 0.927, "500 K": 0.977, "600 K": 1.01}}, "dielectric_response": {"method": "Perturbation theory in r²SCAN+rVV10 by our DFT code, on a shifted 2×2×2 mesh, with the ions' part from the harmonic modes at Γ. One soft mode can dominate that part in a cell.", "known_error": "These weren't themselves checked against measurements. In 356 oxide cells both constants were a median 2% above those of a method in VASP, whose static constant erred by about 25% against measured oxides. That one was 1.6 to 1.8 times too high for five of nine films with much La or Zr, and only 0.4 to 0.6 of the four highest measured constants, those of Nb₂O₅, SrTa₂O₆, LaLuO₃ and a bismuth borate.", "electronic_dielectric_constant": 4.67, "static_dielectric_constant": 21.0, "mean_born_charges_e": {"Hf": 5.18, "O": -2.54, "Ta": 6.22, "Ti": 4.89}}, "run_times": ["r²SCAN+rVV10 relaxation, perturbation theory with a field and Allen–Feldman sums in our DFT code (98 atoms): 637 s on 16 vCPUs (AMD EPYC)."]}